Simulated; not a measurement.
{"formula": "Mg6ZrS8", "space_group": "Fm-3m", "property": "electric field gradients and quadrupole couplings", "method": {"name": "r²SCAN", "program": "dft", "known_error": "In our tests on 74 crystals, 83 quadrupole couplings of various elements lay typically 10% from the measured ones, and within 25% four times in five, though small ones can be far off."}, "notes": ["The gradients are for atoms at rest. Vzz is the tensor's principal value of largest size. A coupling is the size of eQVzz/h, for the isotope's tabulated quadrupole moment Q (Stone, IAEA, INDC(NDS)-0833, 2021). A site's number counts its element's sites in the structure's order.", "The remaining notes are on the crystal's structure and ground state.", "The gap in r²SCAN is typically 20 to 30% too narrow, by our tests."], "values": {"sites": {"Mg": {"Vzz_1e21_V_per_m2": 0.059, "asymmetry": 0.03, "Vzz_axis": "along ⟨110⟩", "isotope": "25Mg", "quadrupole_coupling_size_MHz": 0.283, "highest_NQR_line_MHz": 0.085}, "Zr": {"Vzz_1e21_V_per_m2": 0.0}, "S1": {"Vzz_1e21_V_per_m2": 0.0}, "S2": {"Vzz_1e21_V_per_m2": -2.64, "asymmetry": 0.0, "isotope": "33S", "quadrupole_coupling_size_MHz": 4.44, "highest_NQR_line_MHz": 2.22}}}, "structure": {"cell": {"a": 10.441}, "sites": [["Mg", "24d", 0, 0.25, 0.25], ["Zr", "4a", 0, 0, 0], ["S", "8c", 0.25, 0.25, 0.25], ["S", "24e", 0.2457, 0, 0]], "relaxed_in": "r²SCAN", "starting_structure": "a calculated one, made by putting other elements into a structure from the Materials Project or the Crystallography Open Database and relaxing it with the learned potential PET-OMat"}, "ground_state": {"method": "r²SCAN", "program": "dft", "energy_above_hull_meV_per_atom": 17, "magnetic_order": "none"}, "notes_on_the_results": {"notes": ["Among the atoms of Mg, Vzz lies along 6 different directions."]}, "run_times": {"this_property": ["r²SCAN single point with electric field gradients (15 atoms, 5×5×5 k-mesh): 5 s on 4 vCPUs (AMD EPYC)."]}}